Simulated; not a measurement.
{"property": "capture of carriers at a defect's level", "host": "zinc-blende CdTe", "formula": "CdTe", "space_group": "F-43m", "defect": "Pd on a site of Cd", "symbol": "Pd_Cd", "level": "(0/-1)", "series": ["Capture at the levels of Pd_Cd in zinc-blende CdTe", "Capture at the (0/-1) level of Pd_Cd in zinc-blende CdTe, alone and with a neighbouring defect", "Capture at the (0/-1) level of defects on a site of Cd in zinc-blende CdTe", "Capture at the (0/-1) level of Pd on a cation's site, in several hosts"], "method": "Every value is calculated by DFT, and not measured, in our plane-wave PAW DFT code. Each is under its method's name: the screened hybrid HSE06; DD-r²SCAN, which is r²SCAN with a share of 1/ε∞ = 0.133 of unscreened exact exchange; the middle-range hybrid HISS; or plain r²SCAN, whose gap is too narrow. The cell has 216 sites, on r²SCAN's lattice, with one mean-value k-point and smooth cutoffs centred on 360 eV (HSE06 and HISS) and 540 eV (DD-r²SCAN and r²SCAN). The defect's runs and the band edges take large frozen cores for Cd and Te. Each charge's start came from a search of many sites, shapes and spins in r²SCAN and HSE06. HSE06 relaxed those starts. To find two states that a downhill path joins, one charge's structure is then given the other charge and relaxed. Each method relaxed both states at those spins, and followed each along the line through the minima, with closed shells kept unpolarised. Lower electronic states were searched for at both minima's structures, and not at the other points. The points take a looser SCF tolerance than the default, which moved a test's energy by under 0.2 meV. Where the carrier leaves its orbital on the defect, the difference of the two curves is extended as a straight line. Levels have Kumagai and Oba's correction (Phys. Rev. B 89, 195205), and count from that method's own band edges. The ions beyond the cell are added, as a second vibration that a point charge displaces, to the relaxation energies, Huang–Rhys factors, light, barriers and cross-sections. Cross-sections follow Alkauskas, Yan and Van de Walle (Phys. Rev. B 90, 075202), on each method's anharmonic curves. All take HSE06's electron–phonon coupling with the bands within 26 meV of the edge, uncorrected for the cell's charge, and a point charge's Sommerfeld factor at HSE06's harmonic mean mass. That analysis is by our own code. There is no spin–orbit coupling, dispersion term, vibrational entropy or narrowing of the gap by vibrations.", "lab_check": {"result": "This kind missed most of the marks that were set before it was compared with measurements. Only its levels passed. The figures are HSE06's, mostly for Si, Ge and GaN, and no gate oxide or silicon nitride was checked.", "levels": "Passed in HSE06 and DD-r²SCAN, and missed in the other two. 55 of 57 were found, and missed by 0.13 eV on average (10% of the gap), and by up to 0.67. DD-r²SCAN's missed by 0.13, HISS's by 0.18 and r²SCAN's by 0.28. Differences within a host missed by 0.14 eV, which is 90% of their mean size, though those over 0.2 eV had the right sign in 93% of pairs. The only three in oxides (Ga₂O₃ and ZnO) were all about 0.4 eV too shallow (34 to 71% of their depth). HSE06's gaps of GaN and AlN are 8% too narrow, and the other hybrids' 5 to 16% too wide. Oxides' gaps may be further off.", "relaxation_energies": "Missed. 20 were too large by 0.17 eV on average (53% of the measured mean), as an offset and not a factor, and the other hybrids' were larger still. In GaN about 0.07 eV of that comes from how the measured ones are defined. Changes within a host were good to 28%, and those over 0.1 eV had the right sign in 96% of pairs. Ten phonon energies were 37% too low, largely as they leave out the ions beyond the cell.", "light": "Missed. All 16 energies were too low, by 0.45 eV on average (17%; DD-r²SCAN's missed by 12% and HISS's by 11%) and by up to 1.3 in ZnO, though changes over 0.2 eV within a host all had the right sign. Ten widths in GaN were within 11% on average, but their order was unreliable.", "cross_sections": "Missed badly. 30 of 44 got a value. The 16 that release under three times their relaxation energy were off by a median factor of 10, and by up to 10⁵. The other 14 were off by a median factor of about 6,000, and by up to 10¹⁰ or more, nearly all too low, as were all 7 at attractive centres.", "barriers": "Missed. The cross-sections' own had a value for only 11, which missed by 0.02 eV on average, or as much as their size. Of the 16 classical barriers on the curves, 8 were under 0.1 eV, and the rest were 0.12 to 2.3 eV. So a high barrier or a small cross-section here doesn't show that the real capture is slow."}, "known_error": "A random sample, of 69 levels of 25 defects, was repeated in HSE06 in a cell about twice as large, at one k-point. In gaps over 2 eV the levels moved by 0.3% of the gap on average, the relaxation energies by 1.5% of their mean and the barriers by 5% of theirs. In narrower gaps those were 1.3%, 7% and 27%, the last mostly in a few cases. Cross-sections typically moved under twofold, but at worst by over 10⁵ (in Ge). By the later, fuller set of those repeats, about one in nine distances between the minima, and one in seven Huang–Rhys factors, moved by 10% or more. Searching 26 crossings in all coordinates changed their barriers by about 20% of their mean, and lowered 5 by over 0.1 eV. In a small cell, VASP's HSE06 repeated 172 sums of the two relaxation energies to 0.3% of their mean in the wider gaps, and to 0.5% in the narrower. In one more it ended in another electronic state, and was 55% higher. A barrier that rests on an extended curve is rough. Searching 47 defects again, with three times the random moves, found a state that was over 0.1 eV lower at 5 of their 154 stable charges (3%), all in oxides.", "definitions": "Q is the mass-weighted distance along the straight line from the higher charge's minimum (x = 0) to the lower's (x = 1). A charge's relaxation energy is its energy at the other's structure above its own minimum. Its phonon energy is from the cell's curvature along Q about that minimum, and its Huang–Rhys factor counts the phonons in its relaxation. A barrier on the curves is the least classical energy at which the two states meet, with the carrier at its band's edge. Tunnelling or a crossing off the line can make a real activation energy far lower, and a repulsive centre's field adds to it. Marcus's is (released − λ)²/4λ, for the mean relaxation energy λ, where the two are within twofold. A capture is inverted if it releases more than the final charge's relaxation energy. Light's energies are vertical ones, between the level and that band's edge. They're given where they lie in the gap and both charges keep the carrier on the defect, and don't show that it glows. A width is at half height, for a Gaussian. It takes one vibration along the line for all those in the cell, and so is narrower than they would give wherever soft and stiff ones both take part. A cross-section is for direct capture by many phonons alone, into one final structure, and is the coefficient over √(3kT/m), with the density-of-states mass. It leaves out capture through excited or hydrogen-like states, other vibrations, Auger capture and light, so a real one can be far larger. The carrier is taken to be in its band, though many oxides trap holes by themselves. A host's atom between the sites, with an empty site beside it, has sometimes just swung aside by about 1 Å, with its bonds whole. A small v is a vacancy.", "notes_with_values_in_HSE06_unless_they_name_another_method": ["Some of these results are doubtful; see the notes after them."], "band_gap_eV": {"HSE06": 1.51, "DD-r²SCAN": 1.8, "HISS": 1.85, "r²SCAN": 1.17}, "level_above_valence_band_eV": {"HSE06": 0.75, "DD-r²SCAN": 0.92, "HISS": 0.75, "r²SCAN": 0.66}, "distance_between_the_minima_u½Å": {"HSE06": 4.97, "DD-r²SCAN": 5.49, "HISS": 4.73, "r²SCAN": 4.86}, "longest_move_of_an_atom_Å": {"HSE06": 0.15, "DD-r²SCAN": 0.18, "HISS": 0.15, "r²SCAN": 0.13}, "part_of_each_relaxation_energy_from_ions_beyond_the_cell_eV": 0.04, "states": [{"charge": 0, "net_spin_μB": 2, "structure_in_HSE06": "One Pd lies on a 4-fold site of Cd, with 4 Te at 2.68 to 2.72 Å.", "relaxation_energy_eV": {"HSE06": 0.19, "DD-r²SCAN": 0.2, "HISS": 0.21, "r²SCAN": 0.16}, "phonon_energy_meV": {"HSE06": 7, "DD-r²SCAN": 7, "HISS": 8, "r²SCAN": 6}, "Huang_Rhys_factor": {"HSE06": 23.0, "DD-r²SCAN": 25.0, "HISS": 24.0, "r²SCAN": 20.0}}, {"charge": -1, "net_spin_μB": 1, "structure_in_HSE06": "One Pd lies on a 4-fold site of Cd, with 4 Te at 2.67 to 2.74 Å.", "relaxation_energy_eV": {"HSE06": 0.2, "DD-r²SCAN": 0.2, "HISS": 0.22, "r²SCAN": 0.16}, "phonon_energy_meV": {"HSE06": 7, "DD-r²SCAN": 7, "HISS": 8, "r²SCAN": 7}, "Huang_Rhys_factor": {"HSE06": 23.0, "DD-r²SCAN": 26.0, "HISS": 24.0, "r²SCAN": 20.0}}], "electron_capture": {"reaction": "Pd_Cd(0) + e⁻ → Pd_Cd(-1)", "centre": "neutral", "energy_released_eV": {"HSE06": 0.77, "DD-r²SCAN": 0.88, "HISS": 1.1, "r²SCAN": 0.51}, "barrier_rests_on_an_extended_curve_in": "HSE06, DD-r²SCAN, HISS and r²SCAN", "barrier_on_the_curves_eV": {"HSE06": 0.4, "DD-r²SCAN": 0.56, "HISS": 0.83, "r²SCAN": 0.19}, "Marcus's_barrier_eV": {"HSE06": 0.42, "DD-r²SCAN": 0.58, "HISS": 0.88, "r²SCAN": 0.19}, "emitted_light_eV": {"HSE06": 0.57, "DD-r²SCAN": 0.68, "HISS": 0.87, "r²SCAN": 0.35}, "its_width_at_0_K_eV": {"HSE06": 0.1, "HISS": 0.11, "r²SCAN": 0.09}, "absorbed_light_that_frees_the_carrier_eV": {"HSE06": 0.96, "DD-r²SCAN": 1.07, "HISS": 1.31, "r²SCAN": 0.67}, "doubts_on_the_cross_section": "In HSE06 the capture releases over three times its relaxation energy, where one vibration gives far too little, and other routes usually take over. The coupling along the line is very weak, as it is where symmetry forbids it, so other vibrations, or a band just past the edge, may carry the capture. The coupling is that of one of several orbitals of nearly the same energy, so the carrier's own may differ.", "direct_multiphonon_cross_section_at_300_K_cm²": {"HSE06": "under 1e-24", "DD-r²SCAN": "under 1e-24", "HISS": "under 1e-24", "r²SCAN": 2.5e-22}, "in_HSE06": {"coupling_eV_per_u½Å": 0.0, "coupling_taken_at": "Pd_Cd(-1)", "Sommerfeld_factor_at_300_K": 1.0}}, "hole_capture": {"reaction": "Pd_Cd(-1) + h⁺ → Pd_Cd(0)", "centre": "attractive", "energy_released_eV": {"HSE06": 0.75, "DD-r²SCAN": 0.92, "HISS": 0.75, "r²SCAN": 0.66}, "barrier_rests_on_an_extended_curve_in": "HSE06, DD-r²SCAN, HISS and r²SCAN", "barrier_on_the_curves_eV": {"HSE06": 0.44, "DD-r²SCAN": 0.92, "HISS": 0.37, "r²SCAN": 0.43}, "Marcus's_barrier_eV": {"HSE06": 0.39, "DD-r²SCAN": 0.65, "HISS": 0.33, "r²SCAN": 0.38}, "emitted_light_eV": {"HSE06": 0.56, "DD-r²SCAN": 0.72, "HISS": 0.54, "r²SCAN": 0.5}, "its_width_at_0_K_eV": {"HSE06": 0.1, "DD-r²SCAN": 0.09, "HISS": 0.11, "r²SCAN": 0.09}, "absorbed_light_that_frees_the_carrier_eV": {"HSE06": 0.95, "DD-r²SCAN": 1.12, "HISS": 0.97, "r²SCAN": 0.82}, "doubts_on_the_cross_section": "In HSE06 the capture releases over three times its relaxation energy, where one vibration gives far too little, and other routes usually take over. The coupling is that of one of several orbitals of nearly the same energy, so the carrier's own may differ. An attractive centre often captures much faster through its hydrogen-like states.", "direct_multiphonon_cross_section_at_300_K_cm²": {"HSE06": 1.2e-19, "DD-r²SCAN": "under 1e-24", "HISS": 1.1e-18, "r²SCAN": 2.2e-19}, "in_HSE06": {"coupling_eV_per_u½Å": 0.0056, "coupling_taken_at": "Pd_Cd(0)", "Sommerfeld_factor_at_300_K": 7.1, "coefficient_at_300_K_cm³_per_s": 1.6e-12, "cross_section_cm²": {"150 K": 1.2e-23, "450 K": 7.2e-18}, "its_activation_energy_near_300_K_eV": 0.3}}, "agreement_between_methods": {"the_level_lies": {"in the gap's lower half": "HSE06 and HISS", "in the gap's upper half": "DD-r²SCAN and r²SCAN"}, "the_lower_barrier_on_the_curves_is": {"neither, within 0.05 eV or both too high": "HSE06", "the electron's": "DD-r²SCAN and r²SCAN", "the hole's": "HISS"}, "the_electron's_capture_is": {"inverted": "HSE06, DD-r²SCAN, HISS and r²SCAN"}, "the_hole's_capture_is": {"inverted": "HSE06, DD-r²SCAN, HISS and r²SCAN"}, "range_of_λ_among_the_hybrids_as_percent_of_its_mean": 12}, "atoms_in_HSE06": {"orbital_that_takes_the_carrier": "By Löwdin's projections at x = 0.5 and one k-point, which can make like atoms differ, it has 38% on Pd1 (mostly d), 20% on Te2 (mostly p) and 18% on Te1 (mostly p), and 3% on the half of the atoms that is furthest from the defect.", "bonds_and_near_distances_that_change_most_Å_from_0_to_-1": ["Cd4–Te2 2.870 → 2.795", "Cd2–Te1 2.869 → 2.796", "Cd3–Te2 2.869 → 2.813", "Cd1–Te1 2.869 → 2.815", "Cd5–Te2 2.844 → 2.796", "Cd6–Te1 2.841 → 2.796"], "columns": "atom | place at x = 0, in Å from the defect's middle | move to x = 1, in Å | moments at x = 0 and 1, in μB | Bader charges likewise", "nearest_atoms": ["Pd1 | 0.00 0.00 0.00 | 0.12 -0.01 0.03 | 0.83 0.60 | 0.01 -0.06", "Te1 | 1.62 -1.62 -1.38 | -0.03 -0.09 -0.10 | 0.23 0.05 | -0.44 -0.52", "Te2 | 1.61 1.40 1.62 | -0.02 0.10 0.10 | 0.24 0.04 | -0.44 -0.52", "Te3 | -1.40 -1.61 1.62 | -0.01 0.05 -0.05 | 0.24 0.15 | -0.43 -0.44", "Te4 | -1.58 1.58 -1.55 | 0.02 -0.07 0.06 | 0.06 0.02 | -0.56 -0.53", "Cd1 | 3.27 -0.06 -3.14 | -0.03 -0.07 0.01 | 0.02 0.01 | 0.62 0.62", "Cd2 | 0.06 -3.27 -3.14 | 0.04 -0.06 -0.07 | 0.02 0.00 | 0.62 0.61", "Cd3 | 3.27 3.15 0.07 | -0.02 -0.01 0.08 | 0.02 0.01 | 0.62 0.62", "Cd4 | 0.05 3.15 3.28 | 0.04 0.07 0.07 | 0.02 0.00 | 0.62 0.61", "Cd5 | 3.32 -0.09 3.34 | -0.02 0.08 0.00 | 0.01 0.00 | 0.62 0.61", "Cd6 | 3.33 -3.33 0.10 | -0.03 0.01 -0.07 | 0.01 0.00 | 0.62 0.61"]}, "curves_in_HSE06": {"columns": "x | Q in u½Å | the cell's energy in eV above its own minimum, of Pd_Cd(0) | of Pd_Cd(-1). Brackets mark a point that the curve leaves out, as one charge's electrons are changing their state there or before it, and a dash one that wasn't obtained.", "points": ["-4.29 | -21.32 | 2.605 | –", "-3.13 | -15.55 | 1.397 | –", "-2.02 | -10.07 | 0.594 | –", "-0.96 | -4.78 | 0.137 | (0.437)", "0.00 | 0.00 | 0.000 | 0.157", "0.25 | 1.24 | 0.009 | 0.089", "0.50 | 2.49 | 0.037 | 0.040", "0.75 | 3.73 | 0.084 | 0.010", "1.00 | 4.97 | 0.150 | 0.000", "1.94 | 9.63 | (0.393) | 0.147", "2.88 | 14.32 | – | 0.610", "3.82 | 19.02 | – | 1.406", "4.81 | 23.92 | – | 2.604"]}, "repeats": {"HSE06_in_64_sites_at_one_k_point": {"level_above_valence_band_eV": 0.78, "distance_u½Å": 4.23, "relaxation_energies_eV": [0.19, 0.19], "sum_of_that_cell's_own_two_relaxation_energies_at_those_structures_eV": {"HSE06 in our DFT code": 0.25, "HSE06 in VASP 6.6.1, at 600 eV": 0.25, "the RPA on HSE06's orbitals, in our DFT code, for which one k-point is rough, above all in a narrow gap": "no result"}}, "HSE06_in_304_sites_at_one_k_point": {"level_above_valence_band_eV": 0.75, "distance_u½Å": 6.0, "relaxation_energies_eV": [0.2, 0.19]}}, "host_crystal": {"primitive_cell_Å": ["3.2787 -3.2787 0.0000", "-3.2787 0.0000 -3.2787", "3.2787 3.2787 0.0000"], "supercell_matrix": [[-3, -6, -3], [-3, 0, 3], [-3, 0, -3]], "nearest_image_Å": 19.7, "means_over_directions_in_r²SCAN": {"optical_permittivity": 7.52, "static_permittivity": 10.7, "mean_longitudinal_optical_phonon_meV": 20}, "masses_of_one_band_and_valley_in_HSE06": {"electron": {"density_of_states": 0.097, "harmonic_mean": 0.097}, "hole": {"density_of_states": 0.79, "harmonic_mean": 0.22}}}, "notes_on_the_results": {"notes_with_values_in_HSE06_unless_they_name_another_method": ["In DD-r²SCAN the carrier changes its orbital on the defect between the minima. The curves keep to one orbital, so barriers beyond that change are less sure."]}, "run_times": ["HSE06 relaxation and search for lower electronic states in our DFT code, 3 runs (216 atoms): 54 to 128 s each on one H100.", "HSE06 in our DFT code: both charges' relaxations, the points of both curves, and the searches for lower electronic states, 3 runs (64 to 304 atoms): 137 to 1,857 s each on one H100.", "HSE06 relaxation of the perfect supercell, and band edges in the primitive cell, in our DFT code, 3 runs (64 to 304 atoms): 21 to 24 s each on one H100.", "HSE06 electron–phonon couplings with the band edges in our DFT code, 2 runs (216 to 304 atoms): 600 to 1,346 s each on one H100.", "DD-r²SCAN in our DFT code: both charges' relaxations, the points of both curves, and the searches for lower electronic states (216 atoms): 2,448 s on one H100.", "DD-r²SCAN relaxation of the perfect supercell, and band edges in the primitive cell, in our DFT code (216 atoms): 25 s on one H100.", "HISS in our DFT code: both charges' relaxations, the points of both curves, and the searches for lower electronic states (216 atoms): 1,128 s on one H100.", "HISS relaxation of the perfect supercell, and band edges in the primitive cell, in our DFT code (216 atoms): 56 s on one H100.", "r²SCAN in our DFT code: both charges' relaxations, the points of both curves, and the searches for lower electronic states (216 atoms): 8,204 s on 32 vCPUs (AMD EPYC 9755).", "r²SCAN relaxation of the perfect supercell, and band edges in the primitive cell, in our DFT code (216 atoms): 107 s on 32 vCPUs (Intel Xeon)."]}